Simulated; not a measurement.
{"formula": "LiInNpBr6", "space_group": "P-31c", "property": "Mössbauer parameters", "of": {"nucleus": "237Np"}, "method": {"name": "r²SCAN", "program": "dft", "known_error": "In our tests its isomer shifts missed 6 measured ones by 6 mm/s on average, of a range of 92."}, "notes": ["The parameters are for atoms at rest. They are calculated with harder PAW data than usual. Velocities are for the γ ray of 59.54 keV. They are calculated without the U, on the structure and in the magnetic order that r²SCAN+U gave. The coupling is eQVzz, for the ground level's tabulated quadrupole moment Q of +3886 mb (Stone, IAEA, INDC(NDS)-0833, 2021).", "The isomer shift is against NpAl₂, from the density at the nucleus by a straight line that is fitted to the measured shifts of 6 sites. So few sites, of which only one is in a metal, make the known error itself unsure. The one of Np(VI) was missed by 16 mm/s when it was left out of the fit. We haven't compared this nucleus's calculated couplings with measured ones.", "Spin–orbit coupling is left out, which can move the gradients at and beside In and Np. In our tests it moved some heavy elements' by next to nothing, and Bi's in Bi₂Se₃ by over half.", "The gradients are those of the magnetic state, whose order, uneven filling of the orbitals or slight distortion can give a site a gradient or an asymmetry that the structure's symmetry forbids.", "The remaining notes are on the crystal's structure and ground state.", "The ground state's moments on neptunium are the spins alone, without the orbital moments that spin–orbit coupling brings. The real moments on neptunium, and their order, may be quite different, or they may vanish.", "r²SCAN+U can choose the wrong magnetic order, or give one to a crystal that really has none."], "caution": "The crystal's structure or ground state is in some doubt; see the notes after the results.", "values": {"sites": {"Np": {"isomer_shift_mm_per_s": -1, "quadrupole_coupling_mm_per_s": null}}}, "structure": {"cell": {"a": 7.126, "c": 14.248}, "sites": [["Li", "2c", "1/3", "2/3", 0.25], ["In", "2b", 0, 0, 0], ["Np", "2d", "2/3", "1/3", 0.25], ["Br", "12i", -0.001, 0.3628, 0.6386]], "relaxed_in": "r²SCAN+U (U = 1 eV on Np)", "starting_structure": "a calculated one from the Alexandria database"}, "ground_state": {"method": "r²SCAN+U", "program": "dft", "energy_above_hull_meV_per_atom": 114, "magnetic_order": "antiferromagnetic", "kind_of_order_is_decided_in_this_method": false}, "notes_on_the_results": {"notes": ["At Np the calculation gives a quadrupole coupling eQVzz of +1.27 mm/s, from Vzz = +0.65 along c and η = 0, with Vzz in 10²¹ V/m².", "No quadrupole coupling is given as a value, since the f shell may be partly filled, and this calculation can't be relied on for which of its orbitals are filled.", "No hyperfine field is given, since at Np it usually comes mostly from the 5f electrons' orbital moment, which needs spin–orbit coupling.", "The remaining notes are on the crystal's structure and ground state.", "The magnetic order is undecided, since the lowest states are too close to rank with confidence. The spins lie 7.1 Å or more apart and hardly couple, so they would be paramagnetic at all but the lowest temperatures.", "The gap depends on the order: in r²SCAN+U and on the same k-points, another state, with a net moment of 3.0 μB per formula unit, has a gap that is 0.07 eV narrower.", "The electrons with a U may settle in several states, and this is the lowest that a search found in this cell."]}, "run_times": {"this_property": ["r²SCAN single point (18 atoms, 32 k-points, spin-polarised): 1.8 min on 4 vCPUs (Intel Xeon).", "r²SCAN single point (18 atoms, 75 k-points, spin-polarised): 64 s on 16 vCPUs (Intel Xeon).", "r²SCAN single point with electric field gradients (18 atoms, 75 k-points, spin-polarised, 800 eV cutoff): 3.9 min on 16 vCPUs (Intel Xeon).", "Together these used 86 vCPU-minutes."]}}